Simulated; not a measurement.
{"formula": "In2V2O7", "space_group": "Cm", "property": "band gap and magnetic moments under pressure", "method": {"name": "r²SCAN+U (U = 1 eV on V), from cells of slightly less and more volume with the shape and atoms relaxed, at 0 K", "program": "dft", "known_error": "In our tests of r²SCAN on nine mostly stiff crystals without moments, the gap's dE/d ln V was on average 1.0 eV from the measured one and its dE/dP 7 meV per GPa, though a soft crystal's error per GPa can be many times that, and those tests say nothing of a magnet's slopes."}, "notes": ["The remaining notes are on the crystal's structure and ground state.", "The crystal's structure is within 0.1 Å of space group C2/m.", "r²SCAN+U can choose the wrong magnetic order, or give one to a crystal that really has none.", "A U can give moments to a compound with one d electron that really has none, as it does the metal SrVO₃, and VO₂, whose ions really pair.", "With a U, an order of the d orbitals can distort a crystal far more than it really does."], "caution": "The crystal's structure or ground state is in some doubt; see the notes after the results.", "values": {"gap_slope_with_pressure_meV_per_GPa": null, "gap_slope_with_log_volume_eV": null, "least_direct_gap_slope_with_log_volume_eV": null, "log_moment_slope_with_log_volume": null, "hydrostatic_bulk_modulus_GPa": null}, "structure": {"cell": {"a": 6.355, "b": 9.128, "c": 5.142, "beta": 100.13}, "sites": [["In", "4b", 0, 0.187, 0], ["V", "2a", 0.2478, 0, 0.6016], ["V", "2a", 0.7478, 0, 0.397], ["O", "2a", 0.0725, 0, 0.2741], ["O", "2a", 0.5008, 0, 0.5006], ["O", "2a", 0.9277, 0, 0.7229], ["O", "4b", 0.2301, 0.3325, 0.2127], ["O", "4b", 0.2712, 0.1662, 0.7982]], "relaxed_in": "r²SCAN+U (U = 1 eV on V)", "starting_structure": "a calculated one from the Alexandria database"}, "ground_state": {"method": "r²SCAN+U", "program": "dft", "energy_above_hull_meV_per_atom": 26, "band_gap_eV": 0.56, "magnetic_order": "ferromagnetic", "kind_of_order_is_decided_in_this_method": false}, "notes_on_the_results": {"notes": ["Under pressure the cell's shape doesn't follow smoothly, so the numbers that follow may be far off, and don't count as results. With 2% less and more volume (steps of 0.02 in ln V), and the shape and atoms relaxed, in the same magnetic order, the pressure changes by +3.00 and −2.28 GPa, which is a bulk modulus of 132 GPa. Each 1% of volume changes a by 0.22%, b by 0.43% and c by 0.38%, and the angles too. The r²SCAN+U gap changes by −35 meV when squeezed and by +73 meV when stretched. Those make no single slope. The squeezed side alone gives a dE/d ln V of 1.77 eV and the stretched side 3.63, and neither counts as a result. The least direct gap changes by −25 meV when squeezed and by +80 meV when stretched. Those make no single slope. The squeezed side alone gives a dE/d ln V of 1.26 eV and the stretched side 4.00, and neither counts as a result. The integral of the spin density's size, which is 0.24 μB per atom, changes by −0.90% when squeezed and by −2.29% when stretched. Those make no single slope, as where the spin state changes. The squeezed side alone gives a d ln m/d ln V of 0.45 and the stretched side −1.14, and neither counts as a result.", "The remaining notes are on the crystal's structure and ground state.", "The crystal's relaxation began in space group C2/m with 11 atoms in the primitive cell, and didn't keep that symmetry.", "The magnetic order is undecided, since the lowest states are too close to rank with confidence.", "The gap depends on the order: in r²SCAN+U and on the same k-points, another state, with opposed spins and no net moment, has a gap that is 0.28 eV wider."]}, "run_times": {"this_property": ["r²SCAN+U relaxation in a fixed cell, 9 runs (11 atoms, 288 k-points, spin-polarised): from 24 s (1 step) to 2.8 min (19 steps) on 16 vCPUs (AMD EPYC), summing to 14 min.", "r²SCAN+U single point with band energies, 3 runs (11 atoms, 288 k-points, spin-polarised): from 19 s (bands at 67 k-points) to 44 s (bands at 78 k-points) on 16 vCPUs (AMD EPYC), summing to 84 s.", "Together these used 4.0 vCPU-hours."]}}